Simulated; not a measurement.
{"formula": "MgSnAsP", "space_group": "Cc", "property": "surface energy and band edges", "of": {"face": "(1 1 0)", "terminations": ["half a plane of Mg, with As at 0.67 Å and Mg at 1.42 Å beneath it as cut", "half a plane of Mg, with As at 0.65 Å and Sn at 1.36 Å beneath it as cut"]}, "method": {"name": "r²SCAN+rVV10 on a slab, with HSE06 for the band edges that are marked so", "program": "dft", "known_error": "We haven't tested such a face's values against measurement."}, "notes": ["The surface stress is rough: in our test on one face of a metal, it went from 0.8 to 1.9 N/m with the mesh and the thickness.", "The cut leaves half of one plane on each side, and a face that ends in a whole plane can have very different values.", "The cut breaks 5.1 Mg–As (2.61 Å), 2.6 Mg–P (2.54 Å) and 2.6 Sn–As (2.60 Å) bonds per nm², for the two new faces together.", "The slab's two sides differ, so its energy and stress are their means, and any pair of numbers is in the order of the terminations.", "The slab is bare and stoichiometric. A learned potential (PET-OMat) chose its cut and starting positions, from which r²SCAN+rVV10 relaxed it, with its middle held. A reconstruction may have been missed.", "The values leave out spin–orbit coupling.", "The remaining notes are on the crystal's structure and ground state.", "The gap in r²SCAN+rVV10 is typically 20 to 30% too narrow, by our tests."], "caution": "Some of these results are doubtful; see the notes after them.", "structure": {"cell": {"a": 8.455, "b": 8.457, "c": 7.181, "beta": 125.78}, "sites": [["Mg", "4a", 0, 0.1332, 0], ["Sn", "4a", 0.0102, 0.3784, 0.5001], ["As", "4a", 0.131, 0.1234, 0.7495], ["P", "4a", 0.1301, 0.3782, 0.2507]], "relaxed_in": "r²SCAN+rVV10", "starting_structure": "a calculated one from the Open Quantum Materials Database", "slab": {"atoms": 64, "thickness_A": 21.3, "surface_cell": {"a": 7.18, "b": 11.12, "gamma": 101.6}}}, "values": {"mean_surface_energy_J_per_m2": 0.96, "ionisation_energy_eV": null, "electron_affinity_eV": null, "mean_tensile_surface_stress_averaged_over_directions_N_per_m": 0.7, "outer_atoms_move_out_from_slab_middle_A": [{"Mg": -1.8}, {"Mg": -1.81}]}, "ground_state": {"method": "r²SCAN+rVV10", "program": "dft", "energy_above_hull_meV_per_atom": 2, "magnetic_order": "none"}, "notes_on_the_results": {"notes": ["Once relaxed, the slab seems to have an electric field inside, which tilts its levels from one face to the other. So its levels are unreliable, and aren't given as values.", "Relaxing forms new As–P bonds of 2.27 Å.", "It moves Mg atoms by up to 2.2 Å, so the values are of a face that has rearranged, and may no longer end as it was cut.", "The slab has no gap, because its faces have states of their own or charge passes between them. Moments or a larger reconstruction could open a gap and lower the energy.", "Another cut of this face gives 1.02 J/m², as the mean of its two sides.", "Another cut of this face gives 0.89 J/m², as the mean of its two sides."]}, "run_times": {"this_property": ["The learned potential PET-OMat, first guess at the structure, which DFT may not use (8 atoms): 13 s on 4 vCPUs (AMD EPYC).", "The learned potential PET-OMat, screening and relaxations of candidate slabs, 4 runs (at most 128 atoms): from 57 s (1 face) to 3.2 min (14 faces) on 16 vCPUs (AMD EPYC), summing to 6.8 min.", "r²SCAN+rVV10 relaxation in a fixed cell, 14 runs (cell with vacuum): from 16 s (24 atoms, 9 k-points, 4 steps) to 4.5 min (64 atoms, 24 k-points, 7 steps) on 16 vCPUs (AMD EPYC), summing to 19 min.", "r²SCAN+rVV10 single point, 7 runs: from 11 s (8 atoms, 54 k-points) to 36 s (24 atoms, 9 k-points, cell with vacuum) on 4 vCPUs (AMD EPYC), summing to 2.4 min.", "r²SCAN+rVV10 single point, 29 runs: from 7 s (16 atoms, 30 k-points) to 3.0 min (64 atoms, 40 k-points, cell with vacuum) on 16 vCPUs (AMD EPYC), summing to 29 min.", "r²SCAN+rVV10 single point with band energies, 4 runs (cell with vacuum): from 55 s (40 atoms, 9 k-points, bands at 20 k-points) to 2.7 min (64 atoms, 15 k-points, bands at 22 k-points) on 16 vCPUs (AMD EPYC), summing to 6.1 min.", "r²SCAN+rVV10 single point with band energies, 2 runs (8 atoms, bands at 1 k-point): 7 s (32 k-points) and 11 s (75 k-points) on 4 vCPUs (AMD EPYC).", "HSE06 single point with band energies (8 atoms, 75 k-points, bands at 3 k-points): 31 s on 16 vCPUs (AMD EPYC).", "HSE06 single point, 6 runs (cell with vacuum): from 28 s (24 atoms, 4 k-points) to 3.0 min (48 atoms, 6 k-points) on 16 vCPUs (AMD EPYC), summing to 9.7 min.", "Together these used 19 vCPU-hours.", "These runs were for 7 cuts of its faces together."]}}